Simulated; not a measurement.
{"formula": "La4S3", "space_group": "R-3m", "property": "electric field gradients and quadrupole couplings", "method": {"name": "r²SCAN+rVV10", "program": "dft", "known_error": "These runs use the DFT code's usual PAW data, as the ground state did."}, "notes": ["The gradients are for atoms at rest. Vzz is the tensor's principal value of largest size. A coupling is the size of eQVzz/h, for the isotope's tabulated quadrupole moment Q (Stone, IAEA, INDC(NDS)-0833, 2021). A site's number counts its element's sites in the structure's order.", "The gradients are those of the magnetic state, whose order, uneven filling of the orbitals or slight distortion can give a site a gradient or an asymmetry that the structure's symmetry forbids. Where it makes a site's atoms differ, the largest is given. An NQR line leaves out the hyperfine field of that order, which would split it."], "caution": "Some of these results are doubtful; see the notes after them.", "structure": {"cell": {"a": 4.116, "c": 40.721}, "sites": [["La", "6c", 0, 0, 0.1249], ["La", "6c", 0, 0, 0.376], ["S", "3a", 0, 0, 0], ["S", "6c", 0, 0, 0.2495]], "relaxed_in": "r²SCAN+rVV10", "starting_structure": "a calculated one from the Alexandria database"}, "values": {"sites": {"La1": {"Vzz_1e21_V_per_m2": -0.78, "asymmetry": 0.0, "Vzz_axis": "along c", "isotope": "139La", "quadrupole_coupling_size_MHz": 3.88, "highest_NQR_line_MHz": 0.831}, "La2": {"Vzz_1e21_V_per_m2": -0.52, "asymmetry": 0.0, "Vzz_axis": "along c", "isotope": "139La", "quadrupole_coupling_size_MHz": 2.61, "highest_NQR_line_MHz": 0.559}, "S1": {"Vzz_1e21_V_per_m2": -0.09, "asymmetry": 0.0, "isotope": "33S", "quadrupole_coupling_size_MHz": 0.157, "highest_NQR_line_MHz": 0.079}, "S2": {"Vzz_1e21_V_per_m2": 0.09, "asymmetry": 0.0, "isotope": "33S", "quadrupole_coupling_size_MHz": 0.144, "highest_NQR_line_MHz": 0.072}}}, "ground_state": {"method": "r²SCAN+rVV10", "program": "dft", "energy_above_hull_meV_per_atom": 68, "magnetic_order": "antiferromagnetic"}, "notes_on_the_results": {"notes": ["At S1 and S2, a coarser mesh of k-points may change the gradient by up to a quarter, or by 0.04 × 10²¹ V/m² where it is small.", "The remaining notes are on the crystal's structure and ground state.", "Only some starts reach its moments, and DFT often gives such a metal moments that the real one lacks, so this one's may not be real."]}, "run_times": {"this_property": ["r²SCAN+rVV10 single point with electric field gradients (7 atoms, 2,000 k-points, spin-polarised): 9.8 min on 4 vCPUs (Intel Xeon).", "r²SCAN+rVV10 single point with electric field gradients on a coarser k-mesh as a check (7 atoms, 1,024 k-points, spin-polarised): 3.6 min on 4 vCPUs (Intel Xeon).", "Together these used 53 vCPU-minutes."]}}